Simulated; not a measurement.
{"formula": "Cu3Se2Cl", "space_group": "Cc", "property": "plasma frequency and Fermi velocity", "method": {"name": "r²SCAN", "program": "The DFT code and BoltzTraP2 26.3.1", "known_error": "In our tests on 28 metals, its plasma frequencies missed the measured ones by 13% in the median and were mostly too high, most of all in the magnets Fe and FeSn, at 1.7 and 2.6 times the measured."}, "notes": ["BoltzTraP2 interpolated the bands from 1841 irreducible k-points. The sums over the Fermi surface are at 300 K, without spin–orbit coupling. The plasma frequency is Drude's, unscreened. All electrons are taken to have one mean free path λ, which isn't calculated. Correlations that make electrons heavier are left out.", "The remaining notes are on the crystal's structure and ground state.", "r²SCAN binds monovalent Cu in halides too weakly against divalent Cu and the metal, by 0.3 to 0.5 eV for each Cu atom in our tests against measurement. So it makes the real CuCl, CuBr and CuI unstable, and halides with less Cu too stable."], "structure": {"cell": {"a": 6.715, "b": 11.581, "c": 6.615, "beta": 109.75}, "sites": [["Cu", "4a", 0, 0.0867, 0], ["Cu", "4a", 0.0078, 0.2557, 0.5025], ["Cu", "4a", 0.022, 0.411, 0.0082], ["Se", "4a", 0.1341, 0.421, 0.3813], ["Se", "4a", 0.1363, 0.2469, 0.8776], ["Cl", "4a", 0.1383, 0.0828, 0.3814]], "relaxed_in": "r²SCAN", "starting_structure": "a calculated one from the Alexandria database"}, "values": {"plasma_frequency_eV": 2.6, "rms_fermi_velocity_1e5_m_per_s": 2.87, "resistivity_times_mean_free_path_1e-16_ohm_m2": 22.6, "lowest_plasma_frequency_eV": 2.43, "highest_plasma_frequency_eV": 2.75, "resistivity_times_mean_free_path_along_best_axis_1e-16_ohm_m2": 20.7, "resistivity_times_mean_free_path_along_worst_axis_1e-16_ohm_m2": 24.6}, "ground_state": {"method": "r²SCAN", "program": "dft", "energy_above_hull_meV_per_atom": 23, "magnetic_order": "none"}, "notes_on_the_results": {"notes": ["The plasma frequency is 2.75 eV at 14° from [101], 2.62 at 13° from [10−1] and 2.43 along b, with a root mean square of 2.60. On their own k-mesh, these sums have 0.64 states per eV and atom at the Fermi level.", "The resistivity times λ is 20.7 × 10⁻¹⁶ Ω m² at 8° from the normal to the ab plane, 22.8 at 8° from a and 24.6 along b, with a harmonic mean of 22.6."]}, "run_times": {"this_property": ["r²SCAN single point with band energies, 8 runs (12 atoms, 192 k-points): from 25 s (bands at 94 k-points) to 1.9 min (bands at 920 k-points) on 16 vCPUs, summing to 9.2 min.", "BoltzTraP2, band interpolation and Boltzmann transport, 4 runs (12 atoms, 6 bands): from 3 s (265 irreducible k-points) to 19 s (1,841 irreducible k-points) on 4 vCPUs (AMD EPYC), summing to 30 s.", "Together these used 2.5 vCPU-hours."]}}